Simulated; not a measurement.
{"formula": "SrFe2As2", "space_group": "I4/mmm", "property": "vacancy", "of": {"defect": "As vacancy", "charge": 0}, "method": {"name": "r²SCAN supercell, relaxed in a fixed cell", "program": "dft", "known_error": "In 25 pure metals the vacancy's energy was 0.3 eV from the measured one on average and up to 1.1 eV off; no alloy or metallic compound was checked, and of magnetic compounds only two oxides, whose O vacancies were 0.3 and 0.9 eV too high."}, "notes": ["It is in an antiferromagnetic supercell of 60 atoms that repeats every 11.0 Å.", "In the compound the chemical potential of As is at most its element's, and wherever it is lower, the vacancy costs less by as much.", "The remaining notes are on the crystal's structure and ground state.", "In square sheets of Fe in tetrahedra, r²SCAN gives moments that are too large, and often a gap. Real crystals with such sheets are mostly metals, with smaller moments or, as in FeSe and LiFeAs, no magnetic order.", "r²SCAN can give a metal moments that are too large, or that the real one lacks, and can choose the wrong order."], "caution": "The crystal's structure or ground state is in some doubt; see the notes after the results.", "structure": {"cell": {"a": 3.973, "c": 12.663}, "sites": [["Sr", "2a", 0, 0, 0], ["Fe", "4d", 0, 0.5, 0.25], ["As", "4e", 0, 0, 0.3611]], "relaxed_in": "r²SCAN", "starting_structure": "a measured one from the Crystallography Open Database"}, "values": {"formation_energy_with_its_atom_put_in_its_element_eV": 3.33, "the_same_with_no_atom_moved_eV": 3.59, "element_as": "black As (space group Cmce, not its usual form)", "change_of_net_moment_muB": 0.0}, "ground_state": {"method": "r²SCAN", "program": "dft", "energy_above_hull_meV_per_atom": 0, "magnetic_order": "antiferromagnetic"}, "notes_on_the_results": {"notes": ["Relaxing moves the nearest atoms: 4 Fe by 0.15 Å inwards.", "A learned potential (PET-OMat) gave DFT its first guess, and found no other low minimum by pushing the atoms around this vacancy.", "The remaining notes are on the crystal's structure and ground state.", "In its magnetic order, a distortion strains the crystal by up to 2.1%, which is averaged out in the structure that is given."]}, "run_times": {"this_property": ["The learned potential PET-OMat, relaxations of a supercell with a vacancy (59 atoms, 1 defect position): 30 s on 16 vCPUs (Intel Xeon).", "r²SCAN relaxation in a fixed cell, 2 runs (16 k-points, spin-polarised): 1.8 min (60 atoms, 4 steps) and 2.2 min (59 atoms, 5 steps) on 16 vCPUs (AMD EPYC).", "r²SCAN single point, 3 runs (spin-polarised): from 57 s (59 atoms, 16 k-points) to 8.5 min (59 atoms, 144 k-points) on 16 vCPUs (AMD EPYC), summing to 11 min.", "r²SCAN single point (10 atoms, 96 k-points, spin-polarised): 10 s on 4 vCPUs (AMD EPYC).", "Together these used 4.1 vCPU-hours.", "Its runs, timed or not, include those on the perfect crystal, but not any shared ones behind its element's energy."]}}